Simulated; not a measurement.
{"formula": "Ba4US6", "space_group": "R-3c", "property": "electric field gradients and quadrupole couplings", "method": {"name": "r²SCAN+rVV10", "program": "dft", "known_error": "In our tests on 74 crystals, none a known magnet or with a U, 83 quadrupole couplings lay typically 10% from the measured ones, but small ones can be far off, and in four salts with nearly degenerate d orbitals Fe's Mössbauer splittings were mostly 1.6 to 3 times too large."}, "notes": ["The gradients are for atoms at rest. Vzz is the tensor's principal value of largest size. A coupling is the size of eQVzz/h, for the isotope's tabulated quadrupole moment Q (Stone, IAEA, INDC(NDS)-0833, 2021). A site's number counts its element's sites in the structure's order.", "Spin–orbit coupling is left out, which can move the gradients at and beside U. In our tests it moved some heavy elements' by next to nothing, and Bi's in Bi₂Se₃ by over half.", "The gradients are those of the magnetic state, whose order, uneven filling of the orbitals or slight distortion can give a site a gradient or an asymmetry that the structure's symmetry forbids. Where it makes a site's atoms differ, the largest is given. An NQR line leaves out the hyperfine field of that order, which would split it.", "The remaining notes are on the crystal's structure and ground state.", "A partly filled 5f shell has several states in r²SCAN, and a calculation can end in one that is up to 0.1 eV per atom above the lowest, with another gap and another ranking of the magnetic orders.", "The ground state's moments on uranium are the spins alone, without the orbital moments that spin–orbit coupling brings. The real moments on uranium, and their order, may be quite different, or they may vanish.", "r²SCAN puts the filled 5f levels of uranium too high and the empty ones too low, so the real gap may be much wider than r²SCAN's.", "With spin–orbit coupling a gap in r²SCAN+rVV10 is usually too narrow, so it needn't be nearer the real one than the gap without.", "r²SCAN+rVV10 can choose the wrong magnetic order, or give one to a crystal that really has none."], "caution": "Some of these results are doubtful; see the notes after them.", "structure": {"cell": {"a": 12.207, "c": 15.185}, "sites": [["Ba", "6a", 0, 0, 0.25], ["Ba", "18e", 0.3715, 0, 0.25], ["U", "6b", 0, 0, 0], ["S", "36f", 0.027, 0.1923, 0.3955]], "relaxed_in": "r²SCAN+rVV10", "starting_structure": "a guess, made by putting other elements into another crystal's structure, and relaxing or resizing it with learned potentials"}, "values": {"sites": {"Ba1": {"Vzz_1e21_V_per_m2": -16.6, "asymmetry": 0.0, "isotope": "137Ba", "quadrupole_coupling_size_MHz": 94.7, "highest_NQR_line_MHz": 47.3}, "Ba2": {"Vzz_1e21_V_per_m2": -4.92, "asymmetry": 0.7, "isotope": "137Ba", "quadrupole_coupling_size_MHz": 28.1, "highest_NQR_line_MHz": 15.1}, "U": {"Vzz_1e21_V_per_m2": null}, "S": {"Vzz_1e21_V_per_m2": 1.42, "asymmetry": 0.85, "Vzz_axis": "at 88° to its shortest bond (to U)", "isotope": "33S", "quadrupole_coupling_size_MHz": 2.39, "highest_NQR_line_MHz": 1.33}}}, "ground_state": {"method": "r²SCAN+rVV10", "program": "dft", "energy_above_hull_meV_per_atom": 0, "magnetic_order": "antiferromagnetic", "kind_of_order_is_decided_in_this_method": false}, "notes_on_the_results": {"notes": ["In 10²¹ V/m², Vzz comes out as +3.65 (asymmetry 0.00) at U. That isn't given as a value, since the f shell may be partly filled, and this calculation can't be relied on for which of its orbitals are filled.", "By Löwdin's projections, S's p orbital along the axis of Vzz holds 1.58 electrons, and the two across it 1.57 each on average. These counts move charge from anions to cations, so they compare only between sites with like neighbours, and to about 0.03 electron. In our tests an imbalance of under 0.2 electron followed the gradient poorly.", "Where the asymmetry is near 1, Vzz's sign and axis say little.", "The remaining notes are on the crystal's structure and ground state.", "The magnetic order is undecided, since the lowest states are too close to rank with confidence. The spins lie 7.5 Å or more apart and hardly couple, so they would be paramagnetic at all but the lowest temperatures.", "The gap depends on the order: in r²SCAN+rVV10 and on the same k-points, another state, with a net moment of 2.0 μB per formula unit, has a gap that is 0.11 eV narrower."]}, "run_times": {"this_property": ["r²SCAN+rVV10 single point with electric field gradients (22 atoms, 54 k-points, spin-polarised): 2.5 min on 16 vCPUs (AMD EPYC).", "r²SCAN+rVV10 single point (22 atoms, 54 k-points, spin-polarised): 2.6 min on 16 vCPUs (AMD EPYC).", "Together these used 82 vCPU-minutes."]}}